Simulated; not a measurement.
{"formula": "AgCuIn2Te2Se2", "space_group": "C2", "property": "effective masses", "method": {"name": "r²SCAN+rVV10 without spin–orbit coupling or phonons, as the bare bands' conductivity masses, averaged over each edge's carriers at 300 K", "program": "The DFT code and BoltzTraP2 26.3.1"}, "notes": ["A carrier's mass is the harmonic mean over directions.", "The distance to the next band is the least at one k-point, among the states within 0.1 eV of the edge.", "A density-of-states mass gives the effective density of states at 300 K, and can lie under the conductivity mass where a band isn't parabolic.", "Spin–orbit coupling on its heavy atoms can change the masses markedly.", "The remaining notes are on the crystal's structure and ground state.", "The ground state's two gaps alone don't show whether spin–orbit coupling has inverted the bands.", "r²SCAN+rVV10 puts Cu's and Ag's filled d levels too high, so such a compound's gap is typically 0.6 to 1.1 eV too narrow, and can close.", "With spin–orbit coupling a gap in r²SCAN+rVV10 is usually too narrow, unless the bands are inverted, so it needn't be nearer the real one than the gap without."], "caution": "Some of these results are doubtful; see the notes after them.", "values": {"electron_mass_mₑ": 0.053, "electron_masses_by_direction_mₑ": {"at 16° from the normal to the bc plane": 0.049, "along b": 0.054, "at 16° from c": 0.056}, "electron_density_of_states_mass_mₑ": 0.044, "effective_density_of_conduction_states_at_300_K_per_cm3": 2.3e+17, "conduction_bottom_at": "Γ", "distance_to_the_next_conduction_band_eV": 1.7, "hole_mass_mₑ": 0.67, "hole_masses_by_direction_mₑ": {"at 2° from a": 0.43, "along b": 0.71, "at 2° from the normal to the ab plane": 1.3}, "hole_density_of_states_mass_mₑ": 1.1, "effective_density_of_valence_states_at_300_K_per_cm3": 3e+19, "valence_top_at": "Γ", "distance_to_the_next_valence_band_eV": 0.01}, "structure": {"cell": {"a": 8.601, "b": 12.203, "c": 6.131, "beta": 134.63}, "sites": [["Ag", "2a", 0, 0, 0], ["Cu", "2b", 0, 0.2774, 0.5], ["In", "2a", 0, 0.5085, 0], ["In", "2b", 0, 0.7693, 0.5], ["Te", "4c", 0.2244, 0.1469, 0.961], ["Se", "4c", 0.2337, 0.384, 0.4908]], "relaxed_in": "r²SCAN+rVV10", "starting_structure": "a calculated one from the Materials Project"}, "ground_state": {"method": "r²SCAN+rVV10", "program": "dft", "energy_above_hull_meV_per_atom": 26, "magnetic_order": "none"}, "notes_on_the_results": {"notes": ["The gap of these bands, 0.23 eV, is well under HSE06's with spin–orbit coupling, 0.61, so a light band's mass is probably too light."], "on_the_method": {"known_error": "These bands' gap is far from HSE06's, which our tests don't cover, and a light band's mass can then be off by a factor of two or more."}}, "run_times": {"this_property": ["r²SCAN+rVV10 single point with band energies, 5 runs (8 atoms, 96 k-points): from 12 s (bands at 75 k-points) to 28 s (bands at 293 k-points) on 16 vCPUs (AMD EPYC), summing to 1.9 min.", "r²SCAN+rVV10 single point with band energies (8 atoms, 96 k-points, bands at 18 k-points): 21 s on 4 vCPUs (AMD EPYC).", "BoltzTraP2, band interpolation and Boltzmann transport (8 atoms, 4 bands, 621 irreducible k-points): 34 s on 4 vCPUs (AMD EPYC).", "Together these used 33 vCPU-minutes."]}}